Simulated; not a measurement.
{"formula": "Cs3MnI5", "space_group": "I4/mcm", "property": "refractive index and optical absorption", "method": {"name": "r²SCAN+U+rVV10 by independent particles, moved to HSE06's gap, without excitons, local fields, phonons or spin–orbit coupling", "program": "dft", "known_error": "We have no test on magnets, and in our tests on 54 other crystals with direct gaps over 1.2 eV, it missed the refractive index measured below the gap by 3% on average."}, "notes": ["In a magnet one shift for all transitions is crude, and those within an ion's own shell, which colour many such crystals, are missing. If p, d or f levels of I form a band edge, spin–orbit coupling mixes them, which can brighten a weak or forbidden transition, though not one that parity forbids.", "Spin–orbit coupling, which is left out, narrows the band gap by an estimated 0.27 eV, and may move the onsets by as much.", "The onsets share the error of HSE06's gap. We have no test on such salts of divalent manganese, and in our tests on ten ionic halides without moments, to which it gave 4 to 6 eV, HSE06 was 1.1 to 2.6 eV narrower than the measured band gap.", "Coordinates of k are in the reciprocal axes of the conventional cell.", "The remaining notes are on the crystal's structure and ground state.", "In our tests on five chlorides and bromides, the gap in r²SCAN with a U was up to 1.5 eV too narrow.", "With spin–orbit coupling a gap in r²SCAN+U+rVV10 is usually too narrow, so it needn't be nearer the real one than the gap without.", "r²SCAN+U+rVV10 can choose the wrong magnetic order, or give one to a crystal that really has none."], "caution": "The crystal's structure or ground state is in some doubt; see the notes after the results.", "values": {"refractive_index_at_long_wavelengths": 1.83, "electronic_permittivity": 3.35, "refractive_index_at_589_nm": 1.88, "birefringence_at_long_wavelengths": 0.004, "birefringence_at_589_nm": 0.005, "abbe_number": 25, "onset_of_direct_absorption_at_1_per_μm_eV": 4.4, "onset_above_band_gap_eV": 0.23, "onset_of_direct_absorption_at_10_per_μm_eV": 5.07, "direct_absorption_at_589_nm_per_μm": 0, "efficiency_of_an_ideal_solar_cell_0.5_μm_thick_by_direct_absorption_percent": 0.0}, "structure": {"cell": {"a": 10.031, "c": 16.565}, "sites": [["Cs", "4a", 0, 0, 0.25], ["Cs", "8h", 0.1512, 0.6512, 0], ["Mn", "4b", 0, 0.5, 0.25], ["I", "4c", 0, 0, 0], ["I", "16l", 0.1524, 0.6524, 0.3478]], "relaxed_in": "r²SCAN+U+rVV10 (U = 1.7 eV on Mn)", "starting_structure": "a calculated one from the Materials Project"}, "ground_state": {"method": "r²SCAN+U+rVV10", "program": "dft", "energy_above_hull_meV_per_atom": 0, "magnetic_order": "ferromagnetic", "kind_of_order_is_decided_in_this_method": false}, "notes_on_the_results": {"notes": ["Every transition is moved up by 0.66 eV, which makes the least direct gap 4.17 eV, as in HSE06. That is also its band gap.", "The transition across r²SCAN+U+rVV10's least direct gap, at the zone-boundary point k = (0, 0, 1), is forbidden or nearly so: its Kane energy 2|p|²/m is under 0.01 eV. The first transition at that point whose mean Kane energy is 1 eV or more lies 1.32 eV higher.", "The polarisations' onsets lie close together: their spread, from where one reaches 1 per μm to where all do, is 0.03 eV.", "Up to 11 eV, the mean ε₂, smoothed, has peaks of 0.65 at 4.7 eV and 6.2 at 7.3 eV.", "The remaining notes are on the crystal's structure and ground state.", "The magnetic order is undecided, since the lowest states are too close to rank with confidence. The spins lie 7.1 Å or more apart and hardly couple, so they would be paramagnetic at all but the lowest temperatures.", "The gap depends on the order: in r²SCAN+U+rVV10 and on the same k-points, another state, with opposed spins and no net moment, has a gap that is 0.14 eV wider."]}, "run_times": {"this_property": ["HSE06 single point with band energies (18 atoms, 2×2×2 k-mesh, bands at 1 k-point, spin-polarised): 53 s on 32 vCPUs (AMD EPYC).", "r²SCAN+U+rVV10 single point with independent-particle optics, 2 runs (18 atoms, 75 k-points, spin-polarised): 67 s (1 k-point for the optics, 70 empty bands) and 22 min (146 empty bands) on 16 vCPUs (AMD EPYC).", "Together these used 6.8 vCPU-hours."]}}